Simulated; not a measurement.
{"formula": "ZrPdPt4", "space_group": "C2/m", "property": "electric field gradients and quadrupole couplings", "method": {"name": "r²SCAN", "program": "our DFT code", "known_error": "These runs use's own PAW data, which differ from the ground state's."}, "notes": ["The gradients are for atoms at rest. Vzz is the tensor's principal value of largest size. A coupling is the size of eQVzz/h, for the isotope's tabulated quadrupole moment Q (Stone, IAEA, INDC(NDS)-0833, 2021). A site's number counts its element's sites in the structure's order.", "Spin–orbit coupling is left out, which can move the gradients at and beside Pt. In our tests it moved some heavy elements' by next to nothing, and Bi's in Bi₂Se₃ by over half."], "caution": "Some of these results are doubtful; see the notes after them.", "structure": {"cell": {"a": 4.902, "b": 8.563, "c": 4.876, "beta": 110.25}, "sites": [["Zr", "2a", 0, 0, 0], ["Pd", "2d", 0, 0.5, 0.5], ["Pt", "4g", 0, 0.3349, 0], ["Pt", "4h", 0, 0.1682, 0.5]], "relaxed_in": "r²SCAN", "starting_structure": "a calculated one from the Alexandria database"}, "values": {"sites": {"Zr": {"Vzz_1e21_V_per_m2": 4.26, "asymmetry": 0.51, "isotope": "91Zr", "quadrupole_coupling_size_MHz": 18.1, "highest_NQR_line_MHz": 5.2}, "Pd": {"Vzz_1e21_V_per_m2": 8.36, "asymmetry": 0.15, "isotope": "105Pd", "quadrupole_coupling_size_MHz": 133, "highest_NQR_line_MHz": 39.8}, "Pt1": {"Vzz_1e21_V_per_m2": -4.97, "asymmetry": 0.45, "Vzz_axis": "at 24° to its shortest bond (to Pt)"}, "Pt2": {"Vzz_1e21_V_per_m2": 4.45, "asymmetry": 0.45, "Vzz_axis": "along c"}}}, "ground_state": {"method": "r²SCAN", "program": "our DFT code", "energy_above_hull_meV_per_atom": 92, "magnetic_order": "none"}, "notes_on_the_results": {"notes": ["By Löwdin's projections in our DFT code, Pt1's d orbitals hold 9.04 electrons, and dxy + dx²−y² − (dxz + dyz)/2 − dz² is +0.04, with z along the axis of Vzz; Pt2's d orbitals hold 8.99 electrons, and dxy + dx²−y² − (dxz + dyz)/2 − dz² is +0.03, with z along the axis of Vzz. These counts move charge from anions to cations, so they compare only between sites with like neighbours, and to about 0.03 electron. A positive imbalance makes Vzz more positive, but uneven p orbitals, which aren't counted, often outweigh it.", "The gradient at Pd, Pt1 and Pt2 is what is left of large parts that cancel. In our repeats of gradients over 0.3 × 10²¹ V/m² that passed our other checks, our DFT code's and VASP's sizes differed by over a quarter at 3 of 36 sites of Pd.", "At Zr and Pd, a coarser mesh of k-points may change the gradient by up to a quarter, or by 0.04 × 10²¹ V/m² where it is small.", "We haven't compared a gradient at Pt1 and Pt2 with measurement, so the known error doesn't cover it."]}, "run_times": {"this_property": ["Our DFT code, r²SCAN single point with electric field gradients (6 atoms, 4,500 k-points): 30 s on 16 vCPUs (Intel Xeon).", "Our DFT code, r²SCAN single point with electric field gradients on a coarser k-mesh as a check (6 atoms, 13×13×13 k-mesh): 2.5 min on 4 vCPUs (Intel Xeon).", "Our DFT code, r²SCAN single point (6 atoms, 10×10×10 k-mesh): 21 s on 4 vCPUs (AMD EPYC).", "Together these used 19 vCPU-minutes."]}}